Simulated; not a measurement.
{"property": "core-level binding energies and their shifts (XPS)", "surface": "bare Ir(111)", "species": "What this step leaves on the surface.", "step": "Dissociative adsorption, on bare Ir(111): Ru(EtCp)₂ dissociates at its bond to EtCp", "equation": "Ru(EtCp)₂ → Ru(EtCp)* + EtCp*", "notation": "A star marks what is bound to the surface. EtCp is ethylcyclopentadienyl.", "molecules": ["Ru(EtCp)₂, bis(ethylcyclopentadienyl)ruthenium"], "structure_from": "r²SCAN+rVV10 in our DFT code relaxed it, after a search with a learned potential. In that functional the step's energy is -3.51 eV, where a negative one is downhill. That doesn't show that the step occurs, and the product may have lower forms.", "series": ["Core levels after a step on several surfaces: Ru(EtCp)₂ dissociates at its bond to EtCp, changing the surface", "Core levels after a step on bare Ir(111): RuL₂ dissociates at its bond to L, changing the ligand L"], "slab": "The slab was cut from the bulk crystal, with 4 atomic layers. The lowest 2 are held at the bulk's places. Here its cell has 64 Ir, Ru, 14 C and 18 H in all, on 1.02 nm², which makes 0.98 of the added species per nm².", "definition": "A binding energy is the energy that takes one electron out of that atom's core shell, with the other electrons relaxed and the nuclei held, as in the main line of an X-ray photoelectron spectrum (XPS). It counts from the Fermi level. For a shift from a gas, the clean face's work function is added. A shift is this line less the other, so that a positive one is a higher binding energy. Its initial-state part is the change in the depth of the shell's Kohn–Sham level without a hole, and its final-state part is the rest, which is negative where the hole is better screened. Satellites, multiplets and vibrations are left out.", "method": "Plane-wave PAW DFT in VASP 6.6.1, in r²SCAN, RPBE and PBEsol, all on that one structure, with a cutoff of 450 eV, real-space projectors, Gaussian smearing of 0.15 eV, a shifted 3×3 mesh, and the Coulomb kernel cut off across the vacuum. The PAW files are Ir, Ru, C and H. Each energy is the difference of two self-consistent total energies, with and without the hole (ΔSCF). The hole is spherical and has no spin, and the rest of the core is frozen. The runs have no spin. The electron goes to the Fermi level. Our own classical correction, for a charge and its mirror image with the calculated dipole, takes out the repulsion of the hole's periodic images. Charges are Bader's, from critic2, and count the hole's own. They're only a rough guide to a shift, since a hole makes its atom's basin swell, and the border between two atoms of one element moves easily. So a species' gain of Bader electrons overstates what the hole draws from the slab, most of all where its atom is bonded to the surface. A bond here is a distance within about 0.4 Å of the sum of two covalent radii.", "scale": "The calculation gives only differences, so each functional is made to match one measured line of each element, which no shift depends on: Ru 3d5/2 at 280 eV from the Fermi level in ruthenium (as given by the X-Ray Data Booklet); C 1s at 290.84 eV in CH4 gas (as given by Wang and Chong, 2025); Ir 4f7/2 at 60.8 eV from the Fermi level in iridium (as given by the X-Ray Data Booklet).", "known_errors": "Our lab check was on faces of metals, clean and with atoms or small molecules. r²SCAN missed 19 measured shifts of the substrate's own top atoms by 0.07 eV on average, or 20% of their mean size (RPBE by 0.06 eV and PBEsol by 0.06 eV), and by 0.1 at most, and had the right sign in 15 of the 15 of 0.2 eV or more. It missed 34 binding energies by 0.20 eV on average, or 0.05% (RPBE by 0.26 eV and PBEsol by 0.27 eV), and by 0.7 at most. In a change of those from one species or surface to another it missed by 0.29 eV, or 23% of the changes' mean size. That met our own marks. It had no case like this one, with such a species on this sort of substrate, so these values' errors may be larger. A transition metal's own line in a compound is less sure: r²SCAN missed 6 measured shifts of Ti, Cr, Fe and Co between gases by 0.45 eV on average, or 18% (HSE06 by 0.30 eV). The scale of Ru is set in a metallic crystal, and carries over to other materials less well. On such scales r²SCAN's binding energies of gases were off from measurements by -0.1 to +0.1 eV for Sn, -1.2 to -0.3 eV for Ti, -1.1 to -0.3 eV for Cr, +0.3 to +0.4 eV for Fe and +0.2 to +0.9 eV for Co (at most 0.3%), and no other element was tested. A distance between such a line and another element's has that error too, and shifts between like compounds should be surer. On the molecules by which we chose the PAW files, r²SCAN's shifts differed on average from those of all-electron PySCF, whose whole core relaxes, by 0.34 eV for Ru (5%; 3 molecules; 0.07 eV in the final-state part alone) and 0.05 eV for C (1%; 10 molecules; 0.03 eV in the final-state part alone). No all-electron calculation has tested the frozen core of Ir. In tests on Al, Cu or Ru, a line moved by 0.02 eV on average and 0.07 at most with the holes twice as far apart, at the same coverage (6 holes, in PBEsol); by 0.01 eV on average and 0.02 at most with a finer k-mesh (6 holes, in PBEsol); by 0.04 eV on average and 0.14 at most with a cutoff of 600 eV and exact projectors (6 holes, in r²SCAN). At the top of a tall species the holes' distance moved one by 0.11 eV. No thicker slab of a metal was tested. No shift of a surface species from a free molecule was checked against measurements, and such a one also has the error of the face's vacuum level. The lines are for this coverage, and include the field of the species in the other cells. In three PBEsol tests outside metals, a quarter of the coverage moved a line by 0.14 to 0.37 eV, or 14 to 27% of the species' change to the vacuum level. A line also depends on its structure: bonds 0.02 Å shorter moved one molecule's Hf 4f by 0.22 eV.", "not_calculated": "The lines of 1 further sort of atom in or beside the species.", "substrate": {"about": "Its own lines are of a hole in a supercell of 64 atoms of the bulk crystal, at the slab's calculated lattice. The scales' crystals have lattices of their own, so even a pure metal's line can differ a little from the one that sets its scale.", "binding_energy_eV": {"Ir 4f7/2": {"r²SCAN": 60.81, "RPBE": 60.81, "PBEsol": 60.81}}, "clean_face's_work_function_eV": {"r²SCAN": 5.56, "RPBE": 5.35, "PBEsol": 5.64}, "work_function_with_the_species_in_r²SCAN_eV": 3.8}, "lines": [{"line": "Ru 3d5/2", "atom": "Ru1", "which_is": "Ru in C7H9Ru, bonded to 5 C, and to 4 Ir of the surface", "atoms_like_it_with_itself": 1, "bond_lengths_ang": {"C": [2.17, 2.19, 2.21, 2.23, 2.29], "surface Ir": [2.43, 2.46, 2.87, 3.17]}, "height_over_the_clean_face's_outermost_heavy_atom_ang": 2.0, "binding_energy_eV": {"r²SCAN": 279.7, "RPBE": 279.67, "PBEsol": 279.65}, "shifts": [{"from": "free Ru(EtCp)2's Ru bonded to 10 C", "eV": {"r²SCAN": -0.23, "RPBE": -0.35, "PBEsol": -0.13}, "initial-state_part_in_r²SCAN_eV": 2.74, "final-state_part_in_r²SCAN_eV": -2.97}], "in_r²SCAN": {"bader_charge_without_and_with_the_hole_e": [0.43, 0.1], "species'_gain_of_bader_electrons_with_the_hole": 1.17, "correction_for_the_hole's_images_already_included_eV": 0.0}}, {"line": "C 1s", "atom": "C2", "which_is": "C in C7H9, bonded to H and 2 C, and to Ir of the surface", "atoms_like_it_with_itself": 1, "bond_lengths_ang": {"H": [1.09], "C": [1.49, 1.5], "surface Ir": [2.12]}, "height_over_the_clean_face's_outermost_heavy_atom_ang": 2.1, "binding_energy_eV": {"r²SCAN": 283.86, "RPBE": 283.93, "PBEsol": 284.03}, "shifts": [{"from": "free Ru(EtCp)2's C bonded to H, 2 C and Ru (the mean of 4 such atoms, at 289.77 eV in r²SCAN)", "eV": {"r²SCAN": -0.34, "RPBE": -0.42, "PBEsol": -0.23}, "initial-state_part_in_r²SCAN_eV": 1.94, "final-state_part_in_r²SCAN_eV": -2.28}], "in_r²SCAN": {"bader_charge_without_and_with_the_hole_e": [-0.05, -1.04], "species'_gain_of_bader_electrons_with_the_hole": 0.92, "correction_for_the_hole's_images_already_included_eV": 0.0}}, {"line": "C 1s", "atom": "C3", "which_is": "C in C7H9, bonded to H and 2 C, and to Ir of the surface", "atoms_like_it_with_itself": 3, "bond_lengths_ang": {"H": [1.08], "C": [1.44, 1.48], "surface Ir": [2.19]}, "height_over_the_clean_face's_outermost_heavy_atom_ang": 2.2, "binding_energy_eV": {"r²SCAN": 284.21, "RPBE": 284.24, "PBEsol": 284.33}, "shifts": [{"from": "free Ru(EtCp)2's C bonded to H, 2 C and Ru (the mean of 4 such atoms, at 289.77 eV in r²SCAN)", "eV": {"r²SCAN": 0.01, "RPBE": -0.11, "PBEsol": 0.08}, "initial-state_part_in_r²SCAN_eV": 2.3, "final-state_part_in_r²SCAN_eV": -2.29}], "in_r²SCAN": {"bader_charge_without_and_with_the_hole_e": [-0.1, -1.15], "species'_gain_of_bader_electrons_with_the_hole": 0.91, "range_of_the_like_atoms'_initial-state_shifts_from_this_one_eV": [-0.01, 0.05], "correction_for_the_hole's_images_already_included_eV": 0.0}}, {"line": "C 1s", "atom": "C4", "which_is": "C in C7H9, bonded to 3 C, and to Ir of the surface", "atoms_like_it_with_itself": 1, "bond_lengths_ang": {"C": [1.44, 1.5, 1.51], "surface Ir": [2.2]}, "height_over_the_clean_face's_outermost_heavy_atom_ang": 2.3, "binding_energy_eV": {"r²SCAN": 284.34, "RPBE": 284.37, "PBEsol": 284.5}, "shifts": [{"from": "free Ru(EtCp)2's C bonded to 3 C and Ru", "eV": {"r²SCAN": -0.05, "RPBE": -0.17, "PBEsol": 0.02}, "initial-state_part_in_r²SCAN_eV": 2.29, "final-state_part_in_r²SCAN_eV": -2.34}], "in_r²SCAN": {"bader_charge_without_and_with_the_hole_e": [-0.09, -1.09], "species'_gain_of_bader_electrons_with_the_hole": 0.94, "correction_for_the_hole's_images_already_included_eV": 0.0}}, {"line": "C 1s", "atom": "C5", "which_is": "C in C7H9Ru, bonded to 3 C and Ru", "atoms_like_it_with_itself": 1, "bond_lengths_ang": {"C": [1.42, 1.43, 1.49], "Ru": [2.29]}, "height_over_the_clean_face's_outermost_heavy_atom_ang": 3.7, "binding_energy_eV": {"r²SCAN": 284.47, "RPBE": 284.45, "PBEsol": 284.58}, "shifts": [{"from": "free Ru(EtCp)2's C bonded to 3 C and Ru", "eV": {"r²SCAN": 0.07, "RPBE": -0.08, "PBEsol": 0.1}, "initial-state_part_in_r²SCAN_eV": 2.19, "final-state_part_in_r²SCAN_eV": -2.12}], "in_r²SCAN": {"bader_charge_without_and_with_the_hole_e": [-0.07, -1.19], "species'_gain_of_bader_electrons_with_the_hole": 0.88, "correction_for_the_hole's_images_already_included_eV": -0.02}}, {"line": "C 1s", "atom": "C6", "which_is": "C in C7H9Ru, bonded to H, 2 C and Ru", "atoms_like_it_with_itself": 4, "bond_lengths_ang": {"H": [1.08], "C": [1.43, 1.44], "Ru": [2.19]}, "height_over_the_clean_face's_outermost_heavy_atom_ang": 3.7, "binding_energy_eV": {"r²SCAN": 284.39, "RPBE": 284.4, "PBEsol": 284.47}, "shifts": [{"from": "free Ru(EtCp)2's C bonded to H, 2 C and Ru (the mean of 4 such atoms, at 289.77 eV in r²SCAN)", "eV": {"r²SCAN": 0.19, "RPBE": 0.05, "PBEsol": 0.21}, "initial-state_part_in_r²SCAN_eV": 2.23, "final-state_part_in_r²SCAN_eV": -2.04}], "in_r²SCAN": {"bader_charge_without_and_with_the_hole_e": [-0.15, -1.23], "species'_gain_of_bader_electrons_with_the_hole": 0.87, "range_of_the_like_atoms'_initial-state_shifts_from_this_one_eV": [0.0, 0.06], "correction_for_the_hole's_images_already_included_eV": -0.02}}, {"line": "C 1s", "atom": "C7", "which_is": "C in C7H9, bonded to 2 H and 2 C", "atoms_like_it_with_itself": 1, "bond_lengths_ang": {"H": [1.1, 1.1], "C": [1.51, 1.52]}, "height_over_the_clean_face's_outermost_heavy_atom_ang": 3.0, "binding_energy_eV": {"r²SCAN": 284.66, "RPBE": 284.66, "PBEsol": 284.65}, "shifts": [{"from": "free Ru(EtCp)2's C bonded to 2 H and 2 C", "eV": {"r²SCAN": -0.21, "RPBE": -0.35, "PBEsol": -0.18}, "initial-state_part_in_r²SCAN_eV": 1.84, "final-state_part_in_r²SCAN_eV": -2.05}], "in_r²SCAN": {"bader_charge_without_and_with_the_hole_e": [0.04, -1.09], "species'_gain_of_bader_electrons_with_the_hole": 0.71, "correction_for_the_hole's_images_already_included_eV": -0.03}}, {"line": "C 1s", "atom": "C8", "which_is": "C in C7H9, bonded to 3 H and C", "atoms_like_it_with_itself": 1, "bond_lengths_ang": {"H": [1.09, 1.09, 1.1], "C": [1.52]}, "height_over_the_clean_face's_outermost_heavy_atom_ang": 3.4, "binding_energy_eV": {"r²SCAN": 284.42, "RPBE": 284.43, "PBEsol": 284.37}, "shifts": [{"from": "free Ru(EtCp)2's C bonded to 3 H and C", "eV": {"r²SCAN": -0.29, "RPBE": -0.44, "PBEsol": -0.28}, "initial-state_part_in_r²SCAN_eV": 1.7, "final-state_part_in_r²SCAN_eV": -1.99}], "in_r²SCAN": {"bader_charge_without_and_with_the_hole_e": [-0.02, -1.12], "species'_gain_of_bader_electrons_with_the_hole": 0.66, "correction_for_the_hole's_images_already_included_eV": -0.04}}, {"line": "C 1s", "atom": "C9", "which_is": "C in C7H9Ru, bonded to 2 H and 2 C", "atoms_like_it_with_itself": 1, "bond_lengths_ang": {"H": [1.1, 1.1], "C": [1.49, 1.52]}, "height_over_the_clean_face's_outermost_heavy_atom_ang": 3.6, "binding_energy_eV": {"r²SCAN": 284.82, "RPBE": 284.82, "PBEsol": 284.79}, "shifts": [{"from": "free Ru(EtCp)2's C bonded to 2 H and 2 C", "eV": {"r²SCAN": -0.05, "RPBE": -0.19, "PBEsol": -0.04}, "initial-state_part_in_r²SCAN_eV": 1.82, "final-state_part_in_r²SCAN_eV": -1.87}], "in_r²SCAN": {"bader_charge_without_and_with_the_hole_e": [0.06, -1.08], "species'_gain_of_bader_electrons_with_the_hole": 0.69, "correction_for_the_hole's_images_already_included_eV": -0.04}}, {"line": "Ir 4f7/2", "atom": "Ir10", "which_is": "surface Ir bonded to 9 Ir, and to 2 C of the species", "atoms_like_it_with_itself": 2, "bond_lengths_ang": {"Ir": "2.71 to 2.87", "species C": [2.19, 2.2]}, "height_over_the_clean_face's_outermost_heavy_atom_ang": 0.2, "binding_energy_eV": {"r²SCAN": 60.62, "RPBE": 60.62, "PBEsol": 60.61}, "shifts": [{"from": "the substrate's own line", "eV": {"r²SCAN": -0.19, "RPBE": -0.19, "PBEsol": -0.19}, "initial-state_part_in_r²SCAN_eV": -0.38, "final-state_part_in_r²SCAN_eV": 0.19}], "in_r²SCAN": {"bader_charge_without_and_with_the_hole_e": [0.06, -0.1], "correction_for_the_hole's_images_already_included_eV": 0.0}}, {"line": "Ir 4f7/2", "atom": "Ir11", "which_is": "surface Ir bonded to 9 Ir, and to C of the species", "atoms_like_it_with_itself": 1, "bond_lengths_ang": {"Ir": "2.70 to 2.76", "species C": [2.12]}, "height_over_the_clean_face's_outermost_heavy_atom_ang": 0.1, "binding_energy_eV": {"r²SCAN": 60.49, "RPBE": 60.5, "PBEsol": 60.5}, "shifts": [{"from": "the substrate's own line", "eV": {"r²SCAN": -0.32, "RPBE": -0.31, "PBEsol": -0.31}, "initial-state_part_in_r²SCAN_eV": -0.44, "final-state_part_in_r²SCAN_eV": 0.12}], "in_r²SCAN": {"bader_charge_without_and_with_the_hole_e": [0.06, -0.11], "correction_for_the_hole's_images_already_included_eV": 0.0}}, {"line": "Ir 4f7/2", "atom": "Ir12", "which_is": "surface Ir bonded to 9 Ir, and to Ru of the species", "atoms_like_it_with_itself": 4, "bond_lengths_ang": {"Ir": "2.70 to 2.73", "species Ru": [3.17]}, "height_over_the_clean_face's_outermost_heavy_atom_ang": 0.0, "binding_energy_eV": {"r²SCAN": 60.3, "RPBE": 60.31, "PBEsol": 60.33}, "shifts": [{"from": "the substrate's own line", "eV": {"r²SCAN": -0.51, "RPBE": -0.5, "PBEsol": -0.48}, "initial-state_part_in_r²SCAN_eV": -0.51, "final-state_part_in_r²SCAN_eV": 0.0}], "in_r²SCAN": {"bader_charge_without_and_with_the_hole_e": [-0.09, -0.24], "range_of_the_like_atoms'_initial-state_shifts_from_this_one_eV": [-0.04, 0.3], "correction_for_the_hole's_images_already_included_eV": 0.0}}], "agreement_of_the_functionals": {"shifts_whose_sign_they_agree_on": 7, "shifts_whose_sign_they_disagree_on": 0, "other_shifts_within_0.1_eV_of_zero_in_one_or_more": 5, "their_mean_span": "0.14 eV, or 66% of the shifts' mean size"}, "clean_face's_top_atoms'_binding_energies_in_r²SCAN_eV": ["Ir bonded to 9 Ir, 0.0 Å deep: 60.34", "Ir bonded to 12 Ir, 2.2 Å deep: 60.96"], "structure": {"about": "In Å, with z along the outward normal. The atoms with lines are numbered, and the rest of the species and the slab's nearest atoms follow.", "cell_ang": [[10.844, 0.0, 0.0], [-5.422, 9.391, 0.0], [0.0, 0.0, 22.0]], "atoms": ["Ru1 0.00 0.00 0.00", "C2 -0.88 7.70 0.12", "C3 -0.16 5.43 0.25", "C4 0.31 6.79 0.27", "C5 0.94 1.23 1.69", "C6 -0.49 1.28 1.71", "C7 1.50 7.27 1.05", "C8 2.54 6.23 1.40", "C9 1.87 2.40 1.57", "Ir10 0.55 5.95 -1.75", "Ir11 -0.84 8.32 -1.90", "Ir12 -2.17 1.25 -1.94", "C -2.07 6.80 0.18", "C -1.64 5.43 0.22", "H 0.39 4.60 0.69", "H 1.97 8.11 0.51", "H 1.10 7.71 1.97", "H 2.10 5.41 1.98", "H 3.34 6.67 1.99", "H 2.99 5.79 0.50", "H -0.89 8.58 0.77", "H -3.04 7.13 0.53", "H -2.23 4.62 0.62", "C 1.30 -0.14 1.81", "C 3.34 2.02 1.57", "C -1.00 -0.05 1.92", "C 0.12 -0.93 2.00", "H 2.31 -0.51 1.80", "H 1.65 2.94 0.64", "H 1.65 3.09 2.39", "H 3.57 1.37 0.72", "H 3.63 1.52 2.49", "H 3.96 2.92 1.46", "H -1.09 2.17 1.59", "H -2.04 -0.32 2.02", "H 0.09 -2.00 2.13", "Ir -2.23 5.95 -1.82", "Ir -0.91 -1.16 -1.93", "Ir 0.54 1.36 -1.97", "Ir 3.25 5.94 -2.00", "Ir -3.55 -1.08 -2.00", "Ir -0.83 2.04 -4.15", "Ir -2.18 10.66 -2.00", "Ir -0.85 3.59 -2.02", "Ir -3.54 2.03 -4.16", "Ir -2.19 -0.32 -4.15", "Ir 0.52 10.66 -1.99", "Ir -2.20 9.06 -4.14", "Ir -3.57 3.58 -2.00", "Ir 0.51 9.06 -4.15", "Ir 1.90 3.59 -2.00", "Ir -0.84 6.73 -4.13", "Ir 1.82 -1.05 -1.95", "Ir 1.85 6.72 -4.15", "Ir 0.51 4.40 -4.16", "Ir 5.92 5.92 -2.00", "Ir 4.59 3.60 -1.99"]}, "run_times": ["the ground state of a slab in VASP, in PBEsol and then RPBE and then r²SCAN (97 atoms): 3,160 s on 16 vCPUs (AMD EPYC).", "a core hole of a slab in VASP, in PBEsol and then RPBE and then r²SCAN, 12 runs (97 atoms): 1,910 to 2,999 s each on 16 vCPUs (AMD EPYC, Intel Xeon)."]}